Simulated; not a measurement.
{"formula": "NaSiP", "space_group": "Cmcm", "property": "band gap", "method": {"name": "HSE06, without phonons or spin–orbit coupling", "program": "dft", "known_error": "In our tests HSE06 closed several narrow gaps, of up to 0.3 eV, and an optical one of 0.75 eV. A zero can also be false where the real crystal has a lower symmetry."}, "caution": "The crystal's structure or ground state is in some doubt; see the notes after the results.", "structure": {"cell": {"a": 3.519, "b": 15.875, "c": 4.297}, "sites": [["Na", "4c", 0, 0.1815, 0.25], ["Si", "4c", 0, 0.9607, 0.25], ["P", "4c", 0, 0.3714, 0.25]], "relaxed_in": "r²SCAN", "starting_structure": "a calculated one from the Alexandria database"}, "values": {"band_gap_eV": 0.0}, "ground_state": {"method": "r²SCAN", "program": "dft", "energy_above_hull_meV_per_atom": 43, "band_gap_eV": 0.0, "magnetic_order": "none"}, "notes_on_the_results": {"notes": ["The bands touch, cross or nearly do, so any gap is under 0.05 eV.", "The band edges aren't followed once the gap has closed, so how far the bands overlap or have crossed is unknown.", "The remaining notes are on the crystal's structure and ground state.", "The ground state's bands, in r²SCAN, touch or overlap only slightly, and that functional can close a real gap."]}, "run_times": {"this_property": ["HSE06 single point with band energies (6 atoms, 189 k-points, bands at 8 k-points): 25 s on 16 vCPUs (Intel Xeon)."]}}